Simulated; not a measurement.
{"fragment": "Ru(C2H4)", "formula": "RuC2H4", "face": "Ru(10-15)", "about": "Part of a network of reactions for the thermal atomic layer deposition of Ru on itself. The slab was cut from the crystal at rev-vdW-DF2's lattice (a = 2.711, c = 4.276 Å), and is 7.2 Å thick, with its lowest 50% of atoms held. It has narrow (0001) terraces, between steps of both close-packed sorts. In rev-vdW-DF2's tests of this slab with Cl, CO and an adatom, a finer k-mesh than the energies' moved an energy of adsorption by up to 0.01 eV (0.6%), a wider cell (where the site was the same) by 0.01 eV (0.6%), and more held layers by 0.13 eV (7.0%), where the percentages are of those energies' mean size.", "method": "Plane-wave PAW DFT. rev-vdW-DF2 made the structures and vibrations, from starts that learned potentials proposed, and r²SCAN+rVV10, optB88-vdW and RPBE are single points on those structures. optB88-vdW is close kin to rev-vdW-DF2, so their agreement shows little, and RPBE has no dispersion, so it binds large fragments too weakly. A star marks what is adsorbed. Each fragment is alone in its cell on a clean face, where a film that grows is crowded and rough. Energies are electronic, with no zero-point energy unless they say so. The slab is Ru80, with its lowest 40 atoms held, in a cell of 1.35 nm² by 22.5 Å, with a dipole correction. Its k-mesh is 2×2 shifted for structures and 3×3 for energies, which are extrapolated from a Gaussian smearing of 0.2 eV. Each energy had a search for lower electronic states. rev-vdW-DF2's also tested for a magnet, and the other methods have spin only where it found one. Free molecules and solids were relaxed in rev-vdW-DF2 too, in cells and meshes of their own, and each method has one cutoff for them and the slab. Atoms count as bonded within 1.22 times the sum of their covalent radii plus 0.1 Å, and hollows of different stacking aren't told apart. Wavenumbers are with the slab held still, so by the reduced mass the stretch of a bond to one of its atoms is too low, by up to about half where that atom is much the lighter.", "search": "The learned potential PET-MAD relaxed 112 starts, which were made by docking it at random sites. It then tried 64 changes to the lowest. Another learned potential relaxed 144 more starts. DFT relaxed 5 of the proposed structures.", "known_errors": ["Against 9 binding energies of H, O and small molecules on Ru, Rh and Ir, derived from measurements, the mean absolute error was 0.33 eV (29% of the mean size) in rev-vdW-DF2, 0.49 (43%) in r²SCAN+rVV10, 0.33 (29%) in optB88-vdW and 0.29 (25%) in RPBE. In rev-vdW-DF2, all of them were too strong. RPBE's error is mostly that of NH₃ and two alkanes, which it binds too weakly or not at all. In rev-vdW-DF2, 7 differences between them of over 0.2 eV (0.61 on average) were 25% off, and 100% had the right sign. So rev-vdW-DF2 missed our pass mark (0.2 eV and 25%, with differences under 50% off and 85% right in sign). Trends between faces are barely tested. No measured case had a halogen, a precursor or a large ligand, or was on Mo or a compound.", "In all 26 whole reactions that were checked against tabulated enthalpies (of metal halides, carbonyls and RuO₄), all four methods put the way from the gaseous precursor to the film too far uphill, by a mean 1.6 to 1.9 eV a molecule (47% to 57% of the mean size). Their spread doesn't show this error, and how it's shared among the steps is unknown.", "A random 75 early fragments were searched again, about three times as hard and from another seed. In rev-vdW-DF2 that found a state over 0.1 eV lower (3% of a mean formation energy) in 6 of them, by at most 0.8 eV. The larger ones among them had had about 50 to 65 starts on PET-MAD, where later ones have 112."], "first_starts_that_became_something_else_on_PET-MAD": {"RuH(CH2CH)*": 8, "Ru* + C2H4*": 3, "Ru(CH2CH)* + H*": 2}, "formation_energy_eV": {"reaction": "Ru(solid) + 2 CH4(g) → Ru(C2H4)* + 2 H2(g)", "rev-vdW-DF2": 1.06, "r²SCAN+rVV10": 1.01, "optB88-vdW": 1.1, "RPBE": 1.75, "range": "0.74 eV, 60% of their mean size (0.09 eV without RPBE)", "signs": "agree"}, "in_rev-vdW-DF2": {"bonded": "Ru to 5 Ru; C to 2 Ru", "bonds_to_the_slab_Å": {"Ru1–Ru(s)": [2.5, 2.5, 2.61, 2.61, 2.63], "C5–Ru(s)": [2.46, 2.47]}, "own_bonds_Å": {"Ru1–C2": 2.08, "C2–H3": 1.09, "C2–H4": 1.09, "Ru1–C5": 2.22, "C2–C5": 1.46, "C5–H6": 1.12, "C5–H7": 1.12}, "bader_charge_e": -0.12, "bader_charges_e": {"Ru1": 0.18, "C2": -0.16, "H3": 0.04, "H4": 0.04, "C5": -0.27, "H6": 0.02, "H7": 0.02}, "work_function_eV": {"clean": 4.87, "with_it": 4.55}, "d_band_centre_of_the_bonded_atoms_when_clean_eV": -1.45, "largest_move_of_a_slab_atom_Å": 0.09, "wavenumbers_cm-1": "74 106 123 155 179 231 343 464 594 690 842 843 967 1063 1152 1306 1388 2724 2776 2997 3082", "poses_and_their_eV_above_it_on_the_structures_mesh": [["Ru to 5 Ru; C to 2 Ru", 0.0], ["Ru to 5 Ru; C to 3 Ru", 0.04], ["Ru to 5 Ru; C to 2 Ru; C to 1 Ru", 0.05], ["Ru to 5 Ru; C to 1 Ru; C to 2 Ru", 0.06]], "structure_Å": "Ru1 0.00 0.00 0.55; C2 0.45 0.04 2.57; H3 0.21 -0.92 3.05; H4 0.01 0.92 3.06; C5 1.74 0.19 1.91; H6 2.27 1.16 2.05; H7 2.47 -0.65 2.04; Ru(s) -0.22 1.43 -1.50; Ru(s) 0.09 -1.44 -1.50; Ru(s) -2.32 -0.25 -0.68; Ru(s) 1.98 1.56 -0.12; Ru(s) 2.27 -1.10 -0.12"}, "run_times": ["a search for a fragment's poses with the learned potential PET-MAD (87 atoms): 803 s on 16 vCPUs (Intel Xeon).", "relaxations with a learned potential, and not DFT (87 atoms): 22 s on one shared H100.", "rev-vdW-DF2 relaxation of a slab, 6 runs (80 to 87 atoms): 45 to 530 s each on 16 vCPUs (AMD EPYC, Intel Xeon).", "rev-vdW-DF2 single point on a slab, with a search for lower electronic states, 4 runs (80 to 87 atoms): 29 to 458 s each on 16 vCPUs (AMD EPYC).", "r²SCAN+rVV10 single point on a slab, with a search for lower electronic states, 2 runs (80 to 87 atoms): 156 to 221 s each on 16 vCPUs (AMD EPYC).", "optB88-vdW single point on a slab, with a search for lower electronic states, 2 runs (80 to 87 atoms): 54 to 114 s each on 16 vCPUs (AMD EPYC, Intel Xeon).", "RPBE single point on a slab, with a search for lower electronic states, 2 runs (80 to 87 atoms): 37 to 136 s each on 16 vCPUs (AMD EPYC, Intel Xeon).", "rev-vdW-DF2 force constants of an adsorbate by finite differences in the DFT code, 2 runs (87 atoms): 403 to 528 s each on 16 vCPUs (AMD EPYC)."]}